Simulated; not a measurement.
{"material": "amorphous SiO₂/largely crystalline HfO₂ with an oxide layer of 75% Ta and 25% Dy", "family": "dipole layers between amorphous silica and largely crystalline hafnia", "design": {"dopant": "Dy", "codopant": "Ta", "share": 75}, "added_cations_1e14_per_cm2": {"Dy": 1.81, "Ta": 5.44}, "method": "Learned potentials made this structure. NEP89 quenched the two films, and PET-MAD relaxed them, and then, with every mass set to 25 u, melted the middle of the stack at 5000 K, held it at 3200 K for 4.5 ps, cooled it to 1400 K in 9 ps and then to 100 K, and relaxed it. r²SCAN in our DFT code at 500 eV (PAW, Γ point, dipole correction) then relaxed it for up to 12 steps, towards 0.12 eV/Å. Atoms tagged 0 stayed where the potentials put them, and those tagged 2 moved as one body. The undoped stacks' and crystalline oxides' values were calculated beforehand in our DFT code, with the same PAW files. A threshold shift is the vacuum step of a blank, which is the same stack with a layer of HfO₂, less this stack's. The learned potential is poor for open 4f shells, so it melted Y in place of Dy, and only the DFT relaxation tells the two apart. There Dy is trivalent, with its 4f electrons held in the core, so their levels are left out of the gap.", "check_against_measurements": "This method missed its check: for six elements, differences between mean shifts were 0.32 V off, where 0.25 was allowed and predicting no change gives 0.44. That supports a large change's direction, and not its size. The other quantities are unchecked. Measured with Dy alone, in other stacks: about −0.25 V from a 1 nm cap, of which an unknown share reached the interface (Van Elshocht et al., Journal of Vacuum Science and Technology B 27, 209, 2009).", "limits": "There is no silicon channel, gate metal or fixed charge, and the layer was put at the interface by hand. The potentials have no explicit long-range electrostatics. PET-MAD's energies favour large dipoles more than r²SCAN's do, so it probably exaggerates differences between layers. The slab's free faces can set its gap. The melt's height is fixed by an assumed volume for each oxide, which the added thickness mostly repeats.", "note": "This is one small glass. Its step scatters from glass to glass by 0.6 to 1.2 V, depending on the layer, so only the mean of many is a prediction. A state's shares are as our DFT code divides it among the atoms, and another division would give other shares.", "caution": "Some of these results are doubtful; see the notes after them.", "zero_of_the_shifts": "The blank only adds HfO₂ to HfO₂, which should shift nothing, yet its vacuum step lies 0.26 ± 0.05 V from that of the stack with no layer, for an unknown cause. So the zero of these shifts is unsure by about that much, and those from the blank were mostly more negative than the measured ones. This layer's mean shift is negative from the blank and positive from the stack with no layer, so the calculation doesn't show which way it moves a threshold.", "threshold_shift_of_all_cells_V": {"mean": -0.129, "standard_error": 0.079, "cells": 127, "mean_from_the_stack_with_no_layer": 0.136}, "r2SCAN": {"vacuum_step_hafnia_less_silica_eV": -2.863, "slab_gap_eV": 3.667, "highest_filled_state_shares": {"O": 0.96, "Si": 0.03, "Hf": 0.0, "Ta": 0.0, "Dy": 0.01}, "lowest_empty_state_shares": {"O": 0.39, "Si": 0.0, "Hf": 0.43, "Ta": 0.17, "Dy": 0.0}, "threshold_shift_V": 1.362, "largest_force_left_eV_per_angstrom": 0.21, "dopants": {"Dy": {"effective_coordination_number": 5.14, "oxygen_bond_angstrom": 2.281, "share_of_its_oxygens_on_Si": 0.36, "share_of_its_oxygens_on_Hf": 0.55}, "Ta": {"effective_coordination_number": 4.48, "oxygen_bond_angstrom": 1.911, "share_of_its_oxygens_on_Si": 0.39, "share_of_its_oxygens_on_Hf": 0.35}}, "Si_O_Si_bridges": 41, "oxygens_on_one_Si": 14, "O_O_bonds": 0}, "structure_from_the_learned_potentials": {"cell_angstrom": [10.5, 10.5, 30.0], "elements": "O Si O O O O Si O O O Si O O O Si O O Si O Si O Si O O O Si O Si Si O Si Si O O O O Si O O O O O Si O O O O O Si Si Si Si O O O O O O O O Si O O Si Si Si O O Si O Si O O Hf O Hf Hf Hf Hf O Hf O Hf Hf O O Hf O Hf O Hf O Hf O O Hf O O O Hf O Hf O O O O O O O O O O Hf O O O O O O O O O O O Hf Hf Hf O Hf O O Hf O O O O Hf O Hf O Hf O O O O O Ta Ta O Ta O O O O O Ta O Ta Dy O O Dy O O O O Ta O O O", "tags": "01010000100110100100010101110100001000111101111011010101101111101001001111221122122112121211222211111221222112212122211112221221111212111222212111111111111111111111111111", "positions_angstrom": [[2.121, 7.28, 5.382], [6.01, 8.786, 10.11], [10.264, 1.556, 8.117], [5.036, 9.873, 17.065], [2.691, 8.242, 7.871], [8.355, 8.876, 6.936], [4.831, 10.38, 6.266], [0.05, 10.174, 6.156], [7.074, 0.775, 13.122], [6.27, 8.581, 8.504], [0.687, 0.964, 6.893], [1.745, 9.192, 11.078], [1.273, 2.444, 10.108], [10.127, 7.461, 5.753], [1.612, 7.585, 11.455], [0.096, 8.623, 8.169], [5.405, 4.219, 6.532], [6.095, 5.646, 10.197], [1.073, 3.748, 7.722], [0.381, 2.865, 8.876], [3.674, 9.359, 5.687], [10.469, 5.357, 12.458], [3.021, 3.514, 5.859], [5.169, 6.841, 13.853], [0.8, 4.905, 5.398], [5.027, 8.247, 16.947], [9.128, 4.605, 11.929], [4.166, 2.642, 14.825], [0.868, 6.426, 5.966], [5.343, 4.82, 11.39], [1.425, 3.586, 6.146], [3.498, 0.993, 8.488], [4.831, 1.484, 5.791], [4.603, 10.494, 7.858], [6.779, 10.157, 10.691], [6.742, 6.724, 6.775], [9.913, 8.779, 6.706], [4.023, 2.496, 8.09], [3.23, 0.685, 10.006], [3.333, 3.272, 11.179], [4.866, 9.459, 14.133], [0.234, 6.928, 12.052], [6.857, 8.356, 7.018], [6.348, 7.226, 10.621], [1.214, 4.508, 11.888], [9.657, 3.713, 9.49], [7.435, 4.758, 10.004], [1.055, 6.288, 7.584], [4.79, 3.347, 11.798], [8.537, 3.76, 10.645], [1.317, 7.613, 8.474], [6.242, 6.413, 14.981], [0.813, 2.128, 5.743], [5.82, 4.999, 15.54], [2.126, 0.716, 7.636], [3.216, 1.279, 14.87], [1.41, 1.998, 12.653], [6.137, 9.443, 6.022], [8.088, 2.219, 11.034], [1.628, 7.003, 9.936], [3.211, 9.945, 11.017], [10.42, 5.366, 14.084], [5.602, 2.053, 11.262], [5.452, 5.758, 7.145], [6.924, 1.121, 11.559], [3.242, 7.932, 6.354], [4.287, 6.706, 6.538], [4.446, 8.984, 10.587], [4.372, 2.923, 6.547], [5.309, 5.519, 8.752], [1.793, 3.053, 11.5], [0.336, 10.237, 17.15], [4.503, 1.898, 20.659], [8.146, 5.619, 19.2], [2.618, 3.393, 22.597], [4.368, 4.808, 23.083], [4.238, 5.768, 19.209], [9.743, 2.975, 20.553], [4.367, 10.055, 23.096], [6.122, 5.92, 22.803], [5.997, 8.389, 20.532], [9.616, 3.39, 22.601], [0.867, 4.805, 23.083], [2.569, 8.392, 20.441], [5.216, 7.468, 18.4], [2.617, 0.668, 22.8], [9.54, 8.427, 20.452], [4.366, 8.681, 24.568], [1.16, 0.691, 18.902], [7.864, 3.432, 24.556], [4.484, 0.445, 19.081], [0.792, 4.509, 21.035], [9.618, 2.139, 24.185], [2.617, 8.641, 22.613], [4.364, 3.436, 24.554], [0.869, 10.053, 23.096], [6.25, 4.768, 19.086], [0.824, 7.27, 20.827], [4.226, 4.378, 17.634], [0.846, 5.769, 19.39], [1.985, 9.217, 14.329], [7.87, 4.805, 23.086], [0.867, 6.239, 24.614], [8.029, 9.817, 20.974], [4.368, 0.996, 24.613], [6.115, 3.395, 22.599], [6.115, 8.643, 22.613], [9.725, 4.323, 19.086], [7.842, 2.021, 20.664], [0.868, 0.995, 24.615], [0.87, 3.434, 24.554], [8.776, 9.3, 18.579], [2.618, 7.386, 24.192], [4.405, 4.495, 20.911], [7.873, 6.239, 24.617], [9.617, 0.662, 22.805], [6.12, 0.668, 22.803], [8.106, 5.262, 17.167], [7.942, 4.504, 20.961], [3.039, 3.61, 15.511], [0.702, 9.766, 20.516], [9.619, 5.918, 22.799], [9.616, 8.639, 22.612], [4.368, 6.24, 24.612], [6.173, 3.207, 20.491], [7.866, 10.053, 23.098], [6.118, 2.143, 24.184], [1.115, 1.952, 20.579], [2.818, 2.999, 20.596], [6.204, 9.903, 19.257], [6.14, 1.956, 18.723], [2.618, 2.144, 24.182], [4.295, 9.77, 20.902], [2.616, 5.92, 22.798], [0.917, 2.302, 17.283], [5.46, 2.138, 15.661], [7.812, 0.665, 19.134], [7.868, 0.994, 24.618], [9.619, 7.386, 24.192], [0.868, 8.681, 24.568], [6.12, 7.388, 24.194], [4.362, 7.201, 20.776], [7.863, 8.68, 24.57], [2.733, 9.834, 18.929], [2.816, 7.358, 12.53], [8.187, 1.32, 16.96], [9.891, 1.834, 16.231], [2.404, 3.722, 17.284], [2.535, 6.929, 18.984], [3.701, 8.091, 14.149], [9.726, 6.966, 18.905], [9.721, 1.387, 19.138], [7.658, 7.24, 20.377], [0.168, 1.011, 14.759], [7.863, 6.229, 14.586], [9.533, 8.914, 16.884], [3.258, 0.136, 12.465], [1.927, 0.528, 13.81], [6.453, 0.113, 15.068], [6.309, 7.694, 16.054], [2.932, 1.924, 18.599], [6.343, 3.663, 17.023], [3.728, 7.724, 16.06], [1.163, 5.061, 17.217], [2.476, 4.421, 19.234], [10.025, 7.196, 16.23], [9.282, 5.565, 15.591], [8.41, 9.532, 15.652], [4.612, 3.206, 13.407], [9.38, 3.519, 15.682]]}, "structure_after_r2SCAN": {"cell_angstrom": [10.5, 10.5, 30.0], "elements": "O Si O O O O Si O O O Si O O O Si O O Si O Si O Si O O O Si O Si Si O Si Si O O O O Si O O O O O Si O O O O O Si Si Si Si O O O O O O O O Si O O Si Si Si O O Si O Si O O Hf O Hf Hf Hf Hf O Hf O Hf Hf O O Hf O Hf O Hf O Hf O O Hf O O O Hf O Hf O O O O O O O O O O Hf O O O O O O O O O O O Hf Hf Hf O Hf O O Hf O O O O Hf O Hf O Hf O O O O O Ta Ta O Ta O O O O O Ta O Ta Dy O O Dy O O O O Ta O O O", "tags": "01010000100110100100010101110100001000111101111011010101101111101001001111221122122112121211222211111221222112212122211112221221111212111222212111111111111111111111111111", "positions_angstrom": [[2.121, 7.28, 5.382], [6.053, 8.76, 10.108], [10.264, 1.556, 8.117], [5.339, 9.904, 17.035], [2.691, 8.242, 7.871], [8.355, 8.876, 6.936], [4.831, 10.38, 6.266], [0.05, 10.174, 6.156], [7.225, 0.743, 13.076], [6.27, 8.581, 8.504], [0.687, 0.964, 6.893], [1.805, 9.2, 11.17], [1.302, 2.402, 10.078], [10.127, 7.461, 5.753], [1.7, 7.583, 11.491], [0.096, 8.623, 8.169], [5.405, 4.219, 6.532], [6.118, 5.629, 10.173], [1.073, 3.748, 7.722], [0.381, 2.865, 8.876], [3.674, 9.359, 5.687], [10.57, 5.283, 12.4], [3.021, 3.514, 5.859], [5.357, 6.884, 13.785], [0.8, 4.905, 5.398], [5.326, 8.282, 16.868], [9.184, 4.601, 11.908], [4.473, 2.62, 14.777], [0.868, 6.426, 5.966], [5.364, 4.768, 11.336], [1.425, 3.586, 6.146], [3.498, 0.993, 8.488], [4.831, 1.484, 5.791], [4.603, 10.494, 7.858], [6.87, 10.104, 10.681], [6.742, 6.724, 6.775], [9.913, 8.779, 6.706], [4.023, 2.496, 8.09], [3.25, 0.663, 10.01], [3.404, 3.138, 11.242], [5.073, 9.497, 14.165], [0.35, 6.872, 12.111], [6.857, 8.356, 7.018], [6.382, 7.199, 10.612], [1.292, 4.443, 11.789], [9.689, 3.74, 9.484], [7.466, 4.751, 9.994], [1.055, 6.288, 7.584], [4.898, 3.271, 11.738], [8.572, 3.761, 10.63], [1.317, 7.613, 8.474], [6.497, 6.479, 14.856], [0.813, 2.128, 5.743], [6.168, 5.048, 15.449], [2.126, 0.716, 7.636], [3.428, 1.338, 14.856], [1.456, 1.923, 12.644], [6.137, 9.443, 6.022], [8.166, 2.212, 11.017], [1.647, 7.048, 9.954], [3.272, 9.944, 11.04], [10.587, 5.131, 14.023], [5.694, 1.979, 11.178], [5.452, 5.758, 7.145], [7.026, 1.077, 11.509], [3.242, 7.932, 6.354], [4.287, 6.706, 6.538], [4.503, 8.98, 10.611], [4.372, 2.923, 6.547], [5.309, 5.519, 8.752], [1.851, 2.964, 11.472], [0.769, 10.173, 17.176], [4.921, 1.944, 20.628], [8.532, 5.726, 19.087], [3.042, 3.439, 22.508], [4.792, 4.854, 22.994], [4.673, 5.796, 19.126], [10.145, 3.113, 20.426], [4.792, 10.101, 23.007], [6.546, 5.966, 22.713], [6.442, 8.461, 20.447], [10.04, 3.436, 22.512], [1.292, 4.851, 22.994], [3.017, 8.425, 20.362], [5.623, 7.503, 18.304], [3.041, 0.714, 22.711], [9.957, 8.538, 20.368], [4.79, 8.727, 24.479], [1.588, 0.747, 18.797], [8.288, 3.478, 24.466], [4.897, 0.486, 18.994], [1.163, 4.606, 20.934], [10.042, 2.185, 24.096], [3.041, 8.688, 22.524], [4.788, 3.482, 24.464], [1.293, 10.099, 23.007], [6.68, 4.806, 19.023], [1.228, 7.353, 20.695], [4.664, 4.374, 17.607], [1.271, 5.857, 19.256], [2.177, 9.26, 14.42], [8.294, 4.851, 22.997], [1.291, 6.286, 24.524], [8.407, 9.862, 20.925], [4.792, 1.042, 24.524], [6.539, 3.441, 22.51], [6.539, 8.689, 22.524], [10.119, 4.467, 18.952], [8.308, 2.084, 20.512], [1.292, 1.041, 24.526], [1.294, 3.48, 24.464], [9.196, 9.42, 18.581], [3.042, 7.432, 24.103], [4.823, 4.53, 20.829], [8.297, 6.285, 24.527], [10.042, 0.708, 22.716], [6.544, 0.714, 22.713], [8.355, 5.48, 17.093], [8.384, 4.565, 20.865], [3.453, 3.703, 15.453], [1.084, 9.883, 20.461], [10.043, 5.964, 22.709], [10.04, 8.685, 22.522], [4.792, 6.287, 24.523], [6.589, 3.246, 20.405], [8.29, 10.099, 23.009], [6.542, 2.189, 24.094], [1.462, 2.049, 20.436], [3.241, 3.028, 20.512], [6.629, 9.965, 19.159], [6.496, 2.022, 18.666], [3.043, 2.19, 24.093], [4.738, 9.81, 20.82], [3.04, 5.966, 22.708], [1.397, 2.362, 17.195], [5.763, 2.113, 15.62], [8.197, 0.745, 18.975], [8.292, 1.04, 24.529], [10.043, 7.432, 24.103], [1.292, 8.727, 24.479], [6.544, 7.434, 24.105], [4.809, 7.25, 20.7], [8.287, 8.726, 24.48], [3.137, 9.88, 18.893], [2.92, 7.371, 12.559], [8.36, 1.311, 16.886], [10.157, 1.898, 16.418], [2.811, 3.776, 17.212], [2.984, 6.984, 18.914], [3.894, 8.141, 14.133], [10.165, 7.143, 18.684], [10.108, 1.598, 18.742], [8.107, 7.312, 20.285], [0.387, 1.108, 14.921], [8.117, 6.34, 14.439], [9.996, 8.805, 16.935], [3.398, 0.118, 12.498], [2.097, 0.558, 13.858], [6.794, 0.075, 15.048], [6.574, 7.786, 15.906], [3.363, 1.957, 18.566], [6.718, 3.687, 16.91], [3.99, 7.757, 16.051], [1.645, 5.17, 17.173], [2.884, 4.48, 19.185], [10.428, 7.149, 16.019], [9.494, 5.622, 15.477], [8.82, 9.467, 15.786], [4.913, 3.139, 13.352], [9.576, 3.583, 15.916]]}, "notes_on_the_results": {"known_limit": "Where our DFT code holds a lanthanide's 4f shell in the core, it uses pslibrary's PAW files with an added f projector. That projector was set by agreement with VASP, so a repeat in VASP isn't wholly independent. "}, "run_times": ["melt and quench of 2 cells with the learned potential PET-MAD, 64 runs (170 atoms): 2,599 to 6,915 s each on 4 vCPUs (AMD EPYC, Intel Xeon).", "r²SCAN relaxation in our DFT code, 128 runs (170 atoms): 125 to 1,267 s each on 16 vCPUs (AMD EPYC, Intel Xeon).", "HSE06 single point in our DFT code, 4 runs (170 atoms): 543 to 1,200 s each on 16 vCPUs (AMD EPYC, Intel Xeon)."]}